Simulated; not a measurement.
{"material": "amorphous Zr₇₇Al₂₃ oxide", "family": "amorphous high-κ oxides", "design": {"base": "Zr", "second": "Al", "second_percent": 23, "third": null, "third_percent": 0, "fourth": null, "fourth_percent": 0, "nitrogen": 0}, "nominal_atomic_percent": {"Al": 7.97, "O": 65.34, "Zr": 26.69}, "method": "One cell of this glass, which learned potentials quenched from the melt and DFT then relaxed. One cell's values scatter about the glass's. Springs kept the hot anions from pairing. So fast a quench leaves more disorder than a real glass has, and the composition may really crystallise or unmix. VASP then calculated the cells in r²SCAN+rVV10 at one k-point, without spin. A cell counts as relaxed if no force is over 0.15 eV/Å. A learned potential proposes how the ions follow a strain or a field, and directions in which it slides are pinned. That can leave one cell's modulus a fifth too high. The moduli are Voigt's averages, an upper bound. Neighbours are counted within 1.32 times the cation's usual distance to its three nearest anions, and their means are over the cations. The mean bond length averages each kind of bond's median. The formation energy is from the elements' crystals and molecules, whose runs had their own cutoff and k-meshes, with no correction. The electrons' responses are plain r²SCAN's. The spectrum is of independent electrons on a finer mesh, with the empty bands raised by HSE06's shift. Tauc's line is fitted where α is 30,000 to 200,000 per cm, and no gap is given where it ends well below the cells' lowest transitions. The index is at 633 nm, from ε∞ in a finite field, with that spectrum's dispersion.", "check_against_measurements": {"summary": "Against measurements on dense films and bulk glasses of oxides and oxynitrides, this method's mean error, and its root-mean-square error in a change, were: density 1% low and 5% (45 cases); Young's modulus 18% low and 21% (29 cases); index 1% high and 3% (34 cases); dielectric constant κ 3% low and 37% (76 cases); Tauc gap 13% low and 23% (31 cases, and 1 with no value). Over amorphous materials of all sorts, they were 1% high and 2% for 50 bond lengths, and 1% high and 13% for 53 coordination numbers. No formation energy or thermal conductivity was compared.", "properties": {"density": {"bar": "met", "least_change_taken_as_resolved": "12%"}, "Young's modulus": {"bar": "missed, with an error in a change of 21% (23% among films), against a bar of 11% and 64% for predicting no change", "least_change_taken_as_resolved": "26%"}, "refractive index": {"bar": "missed, with an error in a change of 4.1% among films, against a bar of 3.5% and 19% for predicting no change", "least_change_taken_as_resolved": "7%"}, "dielectric constant κ": {"bar": "missed, with an error in a change of 37% (45% among films), against a bar of 15% and 90% for predicting no change", "least_change_taken_as_resolved": "57%"}, "Tauc gap": {"bar": "missed, with an error in a change of 23%, against a bar of 9% and 39% for predicting no change", "least_change_taken_as_resolved": "26%"}, "mean bond length": {"bar": "missed, with an error in a change of 2.7% among films, against a bar of 2% and 22% for predicting no change", "least_change_taken_as_resolved": "4%"}, "mean coordination number": {"bar": "missed, with an error in a change of 13% (15% among films), against a bar of 10% and 69% for predicting no change", "least_change_taken_as_resolved": "17%"}}}, "known_limit": "In the comparison with measurements, five of nine films with much La or Zr had a calculated κ of 1.6 to 1.8 times the measured one, though two of LaLuO₃ had a third too little. So a rise in κ that comes from adding either may not be real.", "atoms_in_the_cell": {"Al": 8, "O": 66, "Zr": 27}, "density_g_per_cm3": 5.335, "youngs_modulus_gpa": 178.069, "mean_coordination": 6.486, "mean_bond_length_angstrom": 2.108, "formation_energy_ev_per_atom": -3.601, "static_dielectric_constant": 20.055, "refractive_index": 2.146, "tauc_gap_ev": 5.035, "bulk_modulus_gpa": 161.171, "shear_modulus_gpa": 67.663, "electronic_dielectric_constant": 4.456, "hse06_gap_between_levels_at_gamma_ev": 4.802, "failures": [], "structure_from_the_learned_potential": {"cubic_cell_side_angstrom": 10.512, "positions_angstrom": {"Al": [[2.231, 5.082, 0.636], [2.322, 8.036, 2.029], [0.787, 6.983, 10.2], [2.361, 9.897, 0.159], [4.38, 7.373, 4.525], [3.053, 8.821, 6.528], [2.831, 5.828, 7.968], [2.288, 5.626, 5.095]], "O": [[5.809, 2.914, 2.001], [7.633, 7.421, 8.691], [0.606, 5.928, 4.419], [0.071, 7.346, 8.528], [3.347, 8.377, 0.481], [1.018, 8.409, 3.226], [1.274, 8.975, 6.609], [2.024, 0.017, 9.005], [3.868, 7.863, 2.906], [10.384, 1.012, 7.344], [7.211, 7.681, 1.827], [3.879, 10.346, 7.269], [6.199, 8.881, 7.23], [6.197, 7.365, 4.337], [2.393, 2.119, 7.051], [8.894, 4.664, 3.887], [8.707, 7.67, 4.109], [7.471, 0.761, 7.429], [2.555, 7.421, 5.237], [5.191, 6.171, 10.223], [2.034, 5.755, 9.535], [1.071, 2.088, 3.161], [1.609, 6.553, 1.362], [8.928, 6.19, 6.357], [1.996, 5.03, 6.709], [0.339, 3.232, 5.316], [5.248, 2.926, 9.816], [7.284, 3.745, 6.939], [10.157, 10.027, 4.658], [6.271, 6.286, 6.655], [9.065, 9.023, 6.897], [9.364, 2.783, 2.064], [3.581, 4.142, 1.211], [5.487, 9.812, 2.104], [2.292, 0.316, 4.594], [2.245, 2.725, 9.588], [7.351, 9.832, 4.987], [7.417, 10.102, 0.495], [3.678, 0.846, 0.267], [4.135, 3.161, 5.151], [9.89, 5.802, 10.393], [7.596, 4.491, 9.508], [7.682, 4.67, 1.632], [2.485, 9.954, 2.064], [4.457, 5.089, 7.941], [4.388, 9.075, 5.231], [0.929, 8.742, 10.403], [5.22, 2.221, 7.289], [9.252, 10.187, 9.401], [5.678, 8.578, 9.816], [5.418, 5.723, 2.218], [9.908, 4.188, 7.802], [9.456, 9.942, 2.132], [6.384, 4.301, 4.229], [3.567, 1.957, 2.836], [5.308, 0.943, 4.519], [0.82, 0.803, 0.927], [0.943, 3.978, 1.229], [5.832, 0.615, 9.255], [7.424, 0.974, 2.507], [8.375, 2.211, 4.996], [7.616, 2.137, 0.069], [3.504, 7.522, 7.742], [4.18, 5.618, 4.846], [9.989, 2.404, 9.79], [2.337, 4.262, 3.792]], "Zr": [[5.439, 7.063, 8.363], [2.288, 2.226, 1.227], [7.61, 2.859, 3.173], [9.203, 3.941, 0.323], [5.905, 4.464, 0.467], [0.317, 4.063, 3.299], [6.868, 2.486, 8.573], [8.999, 0.438, 5.972], [5.178, 7.755, 1.108], [5.369, 4.349, 6.283], [0.301, 7.911, 4.978], [5.642, 0.215, 6.306], [7.55, 7.825, 5.97], [0.367, 9.459, 8.37], [3.687, 1.414, 8.646], [5.878, 1.007, 0.821], [2.301, 2.307, 5.006], [4.423, 4.003, 3.25], [9.036, 6.069, 8.45], [0.728, 0.006, 3.012], [0.752, 2.673, 8.147], [7.635, 9.421, 2.88], [7.302, 9.558, 8.973], [9.189, 0.795, 0.585], [9.053, 4.107, 5.912], [7.348, 6.123, 3.171], [4.023, 10.327, 3.542]]}}, "structure_relaxed_by_dft": {"cubic_cell_side_angstrom": 10.515, "positions_angstrom": {"Al": [[2.229, 5.083, 0.635], [2.321, 8.039, 2.02], [0.782, 6.986, 10.205], [2.351, 9.907, 0.153], [4.382, 7.378, 4.522], [3.05, 8.833, 6.529], [2.832, 5.829, 7.971], [2.286, 5.627, 5.095]], "O": [[5.813, 2.917, 1.999], [7.636, 7.431, 8.669], [0.598, 5.913, 4.425], [0.071, 7.339, 8.53], [3.348, 8.387, 0.473], [1.012, 8.408, 3.214], [1.271, 8.981, 6.608], [2.014, 0.025, 8.999], [3.862, 7.851, 2.901], [10.385, 1.014, 7.345], [7.207, 7.684, 1.83], [3.882, 10.35, 7.268], [6.196, 8.884, 7.231], [6.199, 7.383, 4.335], [2.404, 2.131, 7.059], [8.897, 4.658, 3.884], [8.71, 7.666, 4.116], [7.479, 0.769, 7.437], [2.546, 7.422, 5.231], [5.192, 6.168, 10.221], [2.04, 5.762, 9.539], [1.087, 2.086, 3.155], [1.609, 6.555, 1.359], [8.942, 6.198, 6.366], [1.997, 5.031, 6.711], [0.34, 3.221, 5.314], [5.244, 2.919, 9.824], [7.296, 3.759, 6.942], [10.162, 10.026, 4.661], [6.281, 6.288, 6.65], [9.068, 9.035, 6.911], [9.367, 2.769, 2.07], [3.577, 4.142, 1.218], [5.482, 9.813, 2.105], [2.296, 0.312, 4.605], [2.249, 2.732, 9.599], [7.355, 9.844, 4.996], [7.423, 10.11, 0.506], [3.677, 0.838, 0.269], [4.146, 3.161, 5.143], [9.89, 5.805, 10.398], [7.605, 4.497, 9.509], [7.685, 4.673, 1.634], [2.486, 9.953, 2.066], [4.461, 5.097, 7.938], [4.381, 9.076, 5.229], [0.925, 8.744, 10.408], [5.228, 2.227, 7.287], [9.257, 10.187, 9.408], [5.692, 8.569, 9.824], [5.415, 5.724, 2.219], [9.911, 4.179, 7.803], [9.452, 9.96, 2.143], [6.388, 4.313, 4.234], [3.584, 1.942, 2.832], [5.31, 0.946, 4.524], [0.833, 0.791, 0.917], [0.936, 3.982, 1.227], [5.831, 0.612, 9.259], [7.409, 0.974, 2.524], [8.375, 2.214, 5.006], [7.62, 2.146, 0.074], [3.504, 7.524, 7.735], [4.176, 5.625, 4.849], [9.99, 2.404, 9.798], [2.34, 4.265, 3.794]], "Zr": [[5.444, 7.07, 8.361], [2.294, 2.222, 1.221], [7.605, 2.856, 3.182], [9.21, 3.937, 0.334], [5.9, 4.462, 0.465], [0.32, 4.055, 3.299], [6.871, 2.49, 8.572], [8.999, 0.446, 5.969], [5.171, 7.747, 1.113], [5.376, 4.35, 6.281], [0.308, 7.904, 4.978], [5.649, 0.214, 6.304], [7.561, 7.827, 5.98], [0.357, 9.451, 8.375], [3.695, 1.416, 8.648], [5.875, 1.015, 0.824], [2.311, 2.305, 5.009], [4.427, 4.014, 3.247], [9.03, 6.058, 8.462], [0.727, 10.514, 3.011], [0.755, 2.662, 8.154], [7.628, 9.425, 2.884], [7.303, 9.561, 8.983], [9.187, 0.796, 0.584], [9.063, 4.122, 5.914], [7.358, 6.123, 3.177], [4.021, 10.34, 3.539]]}}, "run_times": ["melt and quench on the learned potential PET-MAD-S 1.6 (with VASP's single points, to correct its pressure), 6 runs (98 to 101 atoms): 3,431 to 6,524 s each on 4 vCPUs (AMD EPYC, Intel Xeon).", "r²SCAN+rVV10 relaxation in VASP, 6 runs (98 to 101 atoms): 288 to 587 s each on 16 vCPUs (AMD EPYC, Intel Xeon).", "r²SCAN response to a field in VASP, 4 runs (101 atoms): 968 to 1,579 s each on 16 vCPUs (AMD EPYC, Intel Xeon).", "r²SCAN+rVV10 force constants in VASP, 4 runs (101 atoms): 435 to 635 s each on 16 vCPUs (AMD EPYC).", "r²SCAN+rVV10 elastic constants in VASP, 6 runs (98 to 101 atoms): 744 to 1,074 s each on 16 vCPUs (AMD EPYC, Intel Xeon).", "HSE06 levels in VASP, 4 runs (101 atoms): 163 to 270 s each on 16 vCPUs (AMD EPYC, Intel Xeon).", "r²SCAN optical spectrum in VASP, 4 runs (101 atoms): 669 to 889 s each on 16 vCPUs (AMD EPYC, Intel Xeon)."]}